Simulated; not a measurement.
{"formula": "TaVO5", "space_group": "P4/n", "property": "relaxed structure and formation energy", "method": {"name": "r²SCAN", "program": "dft", "known_error": "On oxides and halides in our tests, it missed measured formation enthalpies by 0.07 eV per atom and volumes by 1% on average. Its competing phases and elements may have used any of our builds. Put on one zero, their energies agreed within 0.13 meV per atom in nine of ten, but about one magnetic run in fifty ended in another state."}, "notes": ["The values with spin–orbit coupling rest on a further run, with no atom moved. All the others leave it out.", "The hull is built from a list of measured and predicted phases of these elements, in the same method. Most of those were relaxed by a learned potential and then loosely by DFT, which in a few left the potential's cell as it was.", "In our tests the cohesive energies of 22 transition metals missed by 0.4 eV per atom on average, and a compound carries its elements' errors in proportion.", "A label such as O1 counts that element's sites, in the structure's order.", "The formation energy is relative to bcc Ta, bcc V and O₂ molecules.", "In our tests on thirteen oxides of pentavalent V, the gap in r²SCAN was from 13% narrower than the measured one to 30% wider, and more often wider."], "structure": {"origin_choice": 2, "cell": {"a": 6.749, "c": 3.989}, "sites": [["Ta", "2c", 0.25, 0.25, 0.2886], ["V", "2a", 0.25, 0.75, 0], ["O", "2c", 0.25, 0.25, 0.7442], ["O", "8g", 0.0417, 0.719, 0.7636]], "relaxed_in": "r²SCAN", "before_relaxation": {"source": "a calculated one from the Open Quantum Materials Database", "space_group": "P4/n", "origin_choice": 2, "cell": {"a": 6.562, "c": 3.964}, "sites": [["Ta", "2c", 0.25, 0.25, 0.3021], ["V", "2a", 0.25, 0.75, 0], ["O", "2c", 0.25, 0.25, 0.7643], ["O", "8g", 0.0443, 0.6828, 0.7531]]}}, "values": {"formation_energy_eV_per_atom": -2.808, "energy_above_hull_meV_per_atom": 26, "cohesive_energy_eV_per_atom": 6.64, "band_gap_eV": 2.3, "gap_is_direct": false, "least_direct_gap_eV": 2.42, "density_g_per_cm3": 5.7, "volume_Å3_per_atom": 12.98, "magnetic_order": "none", "formation_energy_with_spin_orbit_eV_per_atom": -2.805, "band_gap_with_spin_orbit_eV": 2.3, "least_direct_gap_with_spin_orbit_eV": 2.4, "dimensions_of_bonding": 3, "is_polar": false, "nearest_neighbours_Å": {"V–O": 1.71, "Ta–O": 1.82}, "neighbours": {"Ta": "6 O (1 at 1.82, 4 at 1.99 and 1 at 2.17 Å) [TaO₆ octahedron, uneven bonds, angles 84 to 96°]", "V": "4 O at 1.71 Å [VO₄ tetrahedron]", "O1": "2 Ta at 1.82 and 2.17 Å (180° apart)", "O2": "1 V at 1.71 Å and 1 Ta at 1.99 Å (V–O–Ta 149°)"}, "shortest_distances_of_other_pairs_Å": {"Ta–V": 3.57, "Ta–Ta": 3.99, "V–V": 3.99}, "lowest_mixture_of_other_formulas": [{"formula": "Ta9VO25", "space_group": "I-4", "share_of_atoms": 0.556, "formation_energy_eV_per_atom": -3.051, "structure_is_from": "the Materials Project"}, {"formula": "V2O5", "space_group": "P4/n", "share_of_atoms": 0.444, "formation_energy_eV_per_atom": -2.478, "structure_is_from": "our own calculations"}], "energy_above_that_mixture_meV_per_atom": -12}, "measured": ["Measured on TaVO5 (Pnma): volume 16.19 Å³/atom (diffraction)."], "notes_on_the_results": {"notes": ["DFT reaches this structure both by itself and after a learned potential has taken the relaxation's first steps. No distortion of lower symmetry was looked for, except any that an order of spins or orbitals brings, so the crystal may be unstable against one.", "Through its 6 O, Ta shares corners with 2 Ta (Ta–O–Ta 180°) and 4 V. Through its 4 O, V shares corners with 4 Ta.", "The crystal lies 26 meV per atom above another structure of this formula, a measured one (COD 1001386) in space group Pnma. That structure has a formation energy of −2.834 eV per atom and 16.5 Å³ per atom, and is listed with 28 atoms in its primitive cell. On its own mesh of k-points, that structure's gap is 2.6 eV in r²SCAN.", "The V₂O₅ in the mixture lies 12 meV per atom below a measured form, which is in space group Pmmn (COD 2020756).", "No moments survive from a start with parallel spins.", "The band gap is indirect, from R to Γ. The least direct gap lies at Z."]}, "run_times": {"relaxation_and_ground_state": ["The learned potential PET-OMat, first guess at the structure, which DFT may not use (14 atoms): 17 s on 4 vCPUs (Intel Xeon).", "r²SCAN single point, 4 runs (14 atoms): from 5 s (45 k-points) to 10 s (192 k-points) on 4 vCPUs (AMD EPYC), summing to 30 s.", "r²SCAN relaxation, 2 runs (14 atoms): 10 s (48 k-points, 10 steps) and 10 s (45 k-points, 6 steps) on 4 vCPUs (AMD EPYC).", "r²SCAN single point with band energies, 2 runs (14 atoms, 48 k-points): 6 s (bands at 21 k-points) and 13 s (bands at 69 k-points) on 4 vCPUs (AMD EPYC).", "r²SCAN+SOC single point with band energies (14 atoms, 45 k-points, bands at 12 k-points): 7 s on 16 vCPUs (AMD EPYC).", "Together these used 7.6 vCPU-minutes."]}}